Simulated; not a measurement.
{"formula": "MgV2Ir3Sb3", "space_group": "Cc", "property": "electric field gradients and quadrupole couplings", "method": {"name": "r²SCAN", "program": "dft", "known_error": "These runs use's own PAW data, which differ from the ground state's."}, "notes": ["The gradients are for atoms at rest. Vzz is the tensor's principal value of largest size. A coupling is the size of eQVzz/h, for the isotope's tabulated quadrupole moment Q (Stone, IAEA, INDC(NDS)-0833, 2021). A site's number counts its element's sites in the structure's order.", "Spin–orbit coupling is left out, which can move the gradients at and beside Ir and Sb. In our tests it moved some heavy elements' by next to nothing, and Bi's in Bi₂Se₃ by over half."], "caution": "Some of these results are doubtful; see the notes after them.", "values": {"sites": {"Mg": {"Vzz_1e21_V_per_m2": -0.35, "asymmetry": 0.32, "isotope": "25Mg", "quadrupole_coupling_size_MHz": 1.68, "highest_NQR_line_MHz": 0.493}, "V1": {"Vzz_1e21_V_per_m2": -0.69, "asymmetry": 0.89, "isotope": "51V", "quadrupole_coupling_size_MHz": 0.865, "highest_NQR_line_MHz": 0.17}, "V2": {"Vzz_1e21_V_per_m2": -0.81, "asymmetry": 0.79, "isotope": "51V", "quadrupole_coupling_size_MHz": 1.02, "highest_NQR_line_MHz": 0.204}, "Ir1": {"Vzz_1e21_V_per_m2": -11.0, "asymmetry": 0.69, "Vzz_axis": "at 84° to its shortest bond (to V)", "isotope": "191Ir", "quadrupole_coupling_size_MHz": 218, "highest_NQR_line_MHz": 117}, "Ir2": {"Vzz_1e21_V_per_m2": -6.08, "asymmetry": 0.27, "Vzz_axis": "along its bonds to Mg and Sb", "isotope": "191Ir", "quadrupole_coupling_size_MHz": 120, "highest_NQR_line_MHz": 60.7}, "Ir3": {"Vzz_1e21_V_per_m2": -5.83, "asymmetry": 0.15, "Vzz_axis": "along its bonds to Mg and Sb", "isotope": "191Ir", "quadrupole_coupling_size_MHz": 115, "highest_NQR_line_MHz": 57.8}, "Sb1": {"Vzz_1e21_V_per_m2": -2.44, "asymmetry": 0.39, "isotope": "121Sb", "quadrupole_coupling_size_MHz": 32.0, "highest_NQR_line_MHz": 9.33}, "Sb2": {"Vzz_1e21_V_per_m2": 2.52, "asymmetry": 0.44, "isotope": "121Sb", "quadrupole_coupling_size_MHz": 33.1, "highest_NQR_line_MHz": 9.59}, "Sb3": {"Vzz_1e21_V_per_m2": -3.01, "asymmetry": 0.94, "isotope": "121Sb", "quadrupole_coupling_size_MHz": 39.5, "highest_NQR_line_MHz": 10.6}}}, "structure": {"cell": {"a": 7.468, "b": 12.908, "c": 7.493, "beta": 109.67}, "sites": [["Mg", "4a", 0, 0.0855, 0], ["V", "4a", 0.0018, 0.2513, 0.5078], ["V", "4a", 0.0069, 0.4163, 0.0078], ["Ir", "4a", 0.3616, 0.4039, 0.1126], ["Ir", "4a", 0.3722, 0.2391, 0.6403], ["Ir", "4a", 0.3982, 0.0836, 0.1393], ["Sb", "4a", 0.2443, 0.0768, 0.7599], ["Sb", "4a", 0.2499, 0.2449, 0.2626], ["Sb", "4a", 0.2649, 0.4192, 0.7463]], "relaxed_in": "r²SCAN", "starting_structure": "a calculated one from the Open Quantum Materials Database"}, "ground_state": {"method": "r²SCAN", "program": "dft", "energy_above_hull_meV_per_atom": 0, "magnetic_order": "none"}, "notes_on_the_results": {"notes": ["By Löwdin's projections in the DFT code, Ir1's d orbitals hold 8.26 electrons, and dxy + dx²−y² − (dxz + dyz)/2 − dz² is −0.16, with z along the axis of Vzz; Ir2's d orbitals hold 8.20 electrons, and dxy + dx²−y² − (dxz + dyz)/2 − dz² is −0.15, with z along the axis of Vzz; Ir3's d orbitals hold 8.20 electrons, and dxy + dx²−y² − (dxz + dyz)/2 − dz² is −0.14, with z along the axis of Vzz. These counts move charge from anions to cations, so they compare only between sites with like neighbours, and to about 0.03 electron. A positive imbalance makes Vzz more positive, but uneven p orbitals, which aren't counted, often outweigh it.", "The gradient at Ir1, Ir2 and Ir3 is less sure than the known error says.", "Where the asymmetry is near 1, Vzz's sign and axis say little.", "The remaining notes are on the crystal's structure and ground state.", "The ground state's band edges weren't searched for again with spin–orbit coupling, so its gap with that may be too wide.", "In r²SCAN, a gap as narrow as this crystal's is often half the real one, or less."]}, "run_times": {"this_property": ["r²SCAN single point with electric field gradients (18 atoms, 5×5×5 k-mesh): 60 s on 4 vCPUs (Intel Xeon).", "r²SCAN single point (18 atoms, 5×5×5 k-mesh): 28 s on 16 vCPUs (AMD EPYC).", "Together these used 11 vCPU-minutes."]}}